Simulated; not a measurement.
{"formula": "Sc2Ni3Si5", "space_group": "Ibam", "property": "optical response and colour of a metal", "method": {"name": "r²SCAN", "program": "dft", "known_error": "In our tests on 21 metals, its reflectance near 633 nm missed the measured one by 4 percentage points in the median, but by 19 to 28 in copper, TiN and AuAl₂, and in an earlier test by 38 in VN."}, "notes": ["The spectrum is that of independent particles, without local fields or spin–orbit coupling. The free electrons' damping isn't calculated, but taken as 0.1 eV. The transitions between bands are smeared by 0.1 eV, and their lifetimes, which would smooth peaks and dips, are left out.", "A reflectance is a flat surface's at normal incidence, and the colour is that of its mirror reflection in daylight. They and ε are means over polarisations. The film is free-standing and has that mean ε, and the sunlight is AM1.5G. The sphere is far smaller than the wavelength, and a value for a range is a mean over photon energy.", "The lowest plasmon is taken as the first energy at which ε₁ rises through zero with an ε₂ under 2, or under 5 if that zero is sharp. The strongest peak of energy loss can lie far higher. Over 8 eV ε₁ often grazes zero, so the plasmon can be many eV wide, and another zero could have counted. Its energy hasn't been tested against measurement."], "values": {"unscreened_plasma_energy_of_free_electrons_eV": 3.21, "least_unscreened_plasma_energy_over_polarisations_eV": 2.7, "polarisation_of_plasmon_and_onset": "along c", "lowest_plasmon_eV": 18.29, "interband_onset_eV": null, "reflectance_percent": {"450 nm": 49, "550 nm": 49, "633 nm": 51, "650 nm": 52}, "permittivity_at_633_nm": {"ε1": 2.9, "ε2": 20}, "interband_ε2": {"0.5 eV": 52, "0.75 eV": 48, "1 eV": 37, "1.25 eV": 28, "1.5 eV": 24, "2 eV": 19, "3 eV": 17, "5 eV": 10}, "colour_CIELAB": {"L*": 76, "a*": 1, "b*": 0, "C*": 2}, "sunlight_absorbed_by_an_opaque_piece_percent": 44, "daylight_through_a_10_nm_film_percent": 24, "width_of_hyperbolic_range_eV": 0.0, "absorption_of_a_small_sphere_in_water_um2_per_um3": {"400 to 700 nm": 13, "700 to 1350 nm": 5.3}, "mean_interband_ε2_from_800_to_2500_nm": 37}, "structure": {"cell": {"a": 9.452, "b": 10.674, "c": 5.496}, "sites": [["Sc", "8j", 0.2324, 0.367, 0], ["Ni", "4a", 0, 0, 0.25], ["Ni", "8j", 0.1149, 0.6352, 0], ["Si", "4b", 0.5, 0, 0.25], ["Si", "8g", 0, 0.2322, 0.25], ["Si", "8j", 0.1565, 0.105, 0]], "relaxed_in": "r²SCAN", "starting_structure": "a guess, made by putting other elements into another crystal's structure, and relaxing or resizing it with learned potentials"}, "ground_state": {"method": "r²SCAN", "program": "dft", "energy_above_hull_meV_per_atom": 0, "magnetic_order": "none"}, "notes_on_the_results": {"notes": ["The free electrons' plasma energy is 3.21 eV (2.7 along a, 3.4 along b and 3.5 along c). The plasmon is given for light polarised along c, where the crystal conducts best. That polarisation's ε₁ first rises through zero at 1.48 eV, but with an ε₂ of 22 that is too damped to count as a plasmon. The lowest zero that is sharp, or has little loss, is the plasmon at 18.29 eV.", "For light polarised along c, the ε₂ of the transitions between bands is already over 1 at 0.3 eV, the lowest energy that is looked at, so no onset is given. A clear window, in which it stays under 1 just above the plasmon, is looked for only where the plasmon lies under 5 eV.", "The absorption of a small sphere of it in water has no strong, clear peak between 0.5 and 5 eV, but rises to 47 μm² per μm³ by 5 eV. The sphere's plasmon needs ε₁ near −3.5 and a small ε₂.", "From 0.42 eV to 1.47 eV, ε₁ is negative for one polarisation and positive for another, and that is the widest of several such stretches. But to count as hyperbolic it has to be larger in size than ε₂ in both, and no such range is 0.05 eV wide. Within that stretch it comes nearest at 0.80 eV, where ε is 14 + 53i along a, 2.7 + 43i along b and −14 + 52i along c."]}, "run_times": {"this_property": ["r²SCAN single point with independent-particle optics (20 atoms, 256 k-points, 128-point k-mesh for the optics, 234 bands, k·p interpolation between the k-points): 82 s on 16 vCPUs (AMD EPYC)."]}}